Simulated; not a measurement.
{"formula": "LaFeSn2", "space_group": "P-1", "property": "electric field gradients and quadrupole couplings", "method": {"name": "r²SCAN", "program": "dft", "known_error": "In our tests on 74 crystals, none a known magnet or with a U, 83 quadrupole couplings lay typically 10% from the measured ones, but small ones can be far off, and in four salts with nearly degenerate d orbitals Fe's Mössbauer splittings were mostly 1.6 to 3 times too large."}, "notes": ["The gradients are for atoms at rest. Vzz is the tensor's principal value of largest size. A coupling is the size of eQVzz/h, for the isotope's tabulated quadrupole moment Q (Stone, IAEA, INDC(NDS)-0833, 2021). A site's number counts its element's sites in the structure's order.", "Spin–orbit coupling is left out, which can move the gradients at and beside Sn. In our tests it moved some heavy elements' by next to nothing, and Bi's in Bi₂Se₃ by over half.", "The gradients are those of the magnetic state, whose order, uneven filling of the orbitals or slight distortion can give a site a gradient or an asymmetry that the structure's symmetry forbids. Where it makes a site's atoms differ, the largest is given. An NQR line leaves out the hyperfine field of that order, which would split it.", "The remaining notes are on the crystal's structure and ground state.", "r²SCAN puts the magnetic metals Cr, Fe and Co too low in energy beside many of their compounds, so one that has been made can seem unstable, most of all where that element is among its competing phases.", "r²SCAN can give a metal moments that are too large, or that the real one lacks, and can choose the wrong order."], "caution": "Some of these results are doubtful; see the notes after them.", "values": {"sites": {"La": {"Vzz_1e21_V_per_m2": -3.24, "asymmetry": 0.42, "Vzz_axis": "at 38° to its shortest bond (to Fe)", "isotope": "139La", "quadrupole_coupling_size_MHz": 16.1, "highest_NQR_line_MHz": 3.4}, "Fe": {"Vzz_1e21_V_per_m2": 3.28, "asymmetry": 0.77}, "Sn1": {"Vzz_1e21_V_per_m2": -15.9, "asymmetry": 0.43}, "Sn2": {"Vzz_1e21_V_per_m2": -12.2, "asymmetry": 0.17}}}, "structure": {"cell": {"a": 4.625, "b": 4.692, "c": 9.514, "alpha": 104.22, "beta": 90, "gamma": 90.5}, "sites": [["La", "2i", 0.2484, 0.3571, 0.2819], ["Fe", "2i", 0.2283, 0.1364, 0.8652], ["Sn", "2i", 0.249, 0.0856, 0.5928], ["Sn", "2i", 0.2614, 0.7241, 0.0018]], "relaxed_in": "r²SCAN", "starting_structure": "a guess, made by putting other elements into a structure that a learned potential had relaxed, and scaling its cell"}, "ground_state": {"method": "r²SCAN", "program": "dft", "energy_above_hull_meV_per_atom": 134, "magnetic_order": "antiferromagnetic"}, "notes_on_the_results": {"notes": ["At Fe, Sn1 and Sn2, a coarser mesh of k-points may change the gradient by up to a quarter, or by 0.04 × 10²¹ V/m² where it is small.", "The remaining notes are on the crystal's structure and ground state.", "The crystal's relaxation began in space group P2_1/m with 8 atoms in the primitive cell, and didn't keep that symmetry."]}, "run_times": {"this_property": ["r²SCAN single point with electric field gradients, 2 runs (16 atoms, spin-polarised): 5.0 min (240 k-points) and 12 min (540 k-points) on 16 vCPUs (Intel Xeon)."]}}